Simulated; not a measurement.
{"formula": "Ca5Ag2N2", "space_group": "C2/m", "property": "Bader charges", "method": {"name": "r²SCAN+rVV10, with Bader's analysis of the density", "program": "our DFT code", "known_error": "In our tests on over 100 crystals, our DFT code's and VASP's mean charges of an element differed by 0.01 e in the median, and by about 0.3 e at most, in perchlorates, where our DFT code's match a calculation with all the electrons."}, "notes": ["Sites are numbered by element in the order of the structure's list, and are given only where an element's atoms differ by 0.05 e or more.", "A Bader charge is not an oxidation state: in a salt it's usually smaller, and in an alloy it also counts how the atoms share the space.", "Our own script averages the atoms' charges, and gives any maximum of the density on a bond between two like atoms of a non-metal or metalloid to those atoms.", "Electrons between the atoms, as in an electride, count as an atom's unless the density has a maximum there."], "structure": {"cell": {"a": 14.441, "b": 4.509, "c": 6.901, "beta": 95.25}, "sites": [["Ca", "2a", 0, 0, 0], ["Ca", "4i", 0.1316, 0, 0.5893], ["Ca", "4i", 0.3229, 0, 0.9808], ["Ag", "4i", 0.4743, 0, 0.6806], ["N", "4i", 0.1578, 0, 0.9071]], "relaxed_in": "r²SCAN+rVV10", "starting_structure": "a calculated one from the Alexandria database"}, "values": {"mean_charges_e": {"Ca": 1.33, "Ag": -1.31, "N": -2.02}, "charges_of_unlike_sites_e": {"Ca1": 1.37, "Ca2": 1.25, "Ca3": 1.4}, "mean_basin_volumes_Å3": {"Ca": 17.4, "Ag": 43.1, "N": 25.2}}, "ground_state": {"method": "r²SCAN+rVV10", "program": "our DFT code", "energy_above_hull_meV_per_atom": 142, "magnetic_order": "none"}, "run_times": {"this_property": ["Our DFT code, r²SCAN+rVV10 single point with Bader charges (9 atoms, 432 k-points): 16 s on 16 vCPUs (Intel Xeon)."]}}